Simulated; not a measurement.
{"formula": "La6Ag3Au", "space_group": "P2_1/m", "property": "electric field gradients and quadrupole couplings", "method": {"name": "r²SCAN", "program": "dft", "known_error": "These runs use's own PAW data, which differ from the ground state's."}, "notes": ["The gradients are for atoms at rest. Vzz is the tensor's principal value of largest size. A coupling is the size of eQVzz/h, for the isotope's tabulated quadrupole moment Q (Stone, IAEA, INDC(NDS)-0833, 2021). A site's number counts its element's sites in the structure's order.", "Spin–orbit coupling is left out, which can move the gradients at and beside Au. In our tests it moved some heavy elements' by next to nothing, and Bi's in Bi₂Se₃ by over half."], "caution": "Some of these results are doubtful; see the notes after them.", "values": {"sites": {"La1": {"Vzz_1e21_V_per_m2": -7.45, "asymmetry": 0.05, "isotope": "139La", "quadrupole_coupling_size_MHz": 37.1, "highest_NQR_line_MHz": 7.95}, "La2": {"Vzz_1e21_V_per_m2": -10.8, "asymmetry": 0.39, "isotope": "139La", "quadrupole_coupling_size_MHz": 53.8, "highest_NQR_line_MHz": 11.3}, "La3": {"Vzz_1e21_V_per_m2": 5.88, "asymmetry": 0.72, "isotope": "139La", "quadrupole_coupling_size_MHz": 29.3, "highest_NQR_line_MHz": 5.93}, "La4": {"Vzz_1e21_V_per_m2": 2.56, "asymmetry": 0.29, "isotope": "139La", "quadrupole_coupling_size_MHz": 12.7, "highest_NQR_line_MHz": 2.71}, "La5": {"Vzz_1e21_V_per_m2": -7.53, "asymmetry": 0.55, "isotope": "139La", "quadrupole_coupling_size_MHz": 37.5, "highest_NQR_line_MHz": 7.79}, "La6": {"Vzz_1e21_V_per_m2": 7.43, "asymmetry": 0.14, "isotope": "139La", "quadrupole_coupling_size_MHz": 37.0, "highest_NQR_line_MHz": 7.92}, "Ag1": {"Vzz_1e21_V_per_m2": 4.69, "asymmetry": 0.41}, "Ag2": {"Vzz_1e21_V_per_m2": 4.38, "asymmetry": 0.27}, "Ag3": {"Vzz_1e21_V_per_m2": 10.6, "asymmetry": 0.8}, "Au": {"Vzz_1e21_V_per_m2": 14.2, "asymmetry": 0.91, "Vzz_axis": "at 35° to its shortest bond (to La)", "isotope": "197Au", "quadrupole_coupling_size_MHz": 188, "highest_NQR_line_MHz": 106}}}, "structure": {"cell": {"a": 9.621, "b": 5.147, "c": 12.53, "beta": 106.17}, "sites": [["La", "2e", 0.0352, 0.25, 0.1056], ["La", "2e", 0.1526, 0.25, 0.7275], ["La", "2e", 0.3962, 0.25, 0.3732], ["La", "2e", 0.6261, 0.25, 0.142], ["La", "2e", 0.6255, 0.25, 0.8686], ["La", "2e", 0.8004, 0.25, 0.4786], ["Ag", "2e", 0.0528, 0.25, 0.3577], ["Ag", "2e", 0.2817, 0.25, 0.9822], ["Ag", "2e", 0.8363, 0.25, 0.731], ["Au", "2e", 0.4113, 0.25, 0.6292]], "relaxed_in": "r²SCAN", "starting_structure": "a calculated one from the Alexandria database"}, "ground_state": {"method": "r²SCAN", "program": "dft", "energy_above_hull_meV_per_atom": 27, "magnetic_order": "none"}, "notes_on_the_results": {"notes": ["By Löwdin's projections in the DFT code, Au's d orbitals hold 9.53 electrons, and dxy + dx²−y² − (dxz + dyz)/2 − dz² is −0.01, with z along the axis of Vzz. These counts move charge from anions to cations, so they compare only between sites with like neighbours, and to about 0.03 electron. A positive imbalance makes Vzz more positive, but uneven p orbitals, which aren't counted, often outweigh it.", "The gradient at Au is less sure than the known error says. Those of linear gold(I) were 11 to 38% too small, and those of square-planar gold(III) up to 1.9 mm/s off, most of all where the measured one is near zero.", "At La1, La2, La3, La4, La5, La6, Ag1, Ag2 and Ag3, a coarser mesh of k-points may change the gradient by up to a quarter, or by 0.04 × 10²¹ V/m² where it is small.", "Where the asymmetry is near 1, Vzz's sign and axis say little."]}, "run_times": {"this_property": ["r²SCAN single point with electric field gradients (20 atoms, 330 k-points): 2.6 min on 16 vCPUs (Intel Xeon).", "r²SCAN single point with electric field gradients on a coarser k-mesh as a check (20 atoms, 140 k-points): 3.7 min on 4 vCPUs (Intel Xeon).", "r²SCAN single point (20 atoms, 140 k-points): 1.8 min on 16 vCPUs (Intel Xeon).", "Together these used 84 vCPU-minutes."]}}